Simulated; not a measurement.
{"material": "amorphous Hf₀.₈Si₀.₂O₁.₂₂N₀.₅₂ on GaN", "family": "amorphous insulators on GaN and silicon carbide", "design": {"channel": "GaN", "host": "Hf", "guest": "Si", "share": 0.2, "nitrogen": 0.3}, "what": "one periodic stack of amorphous Hf₀.₈Si₀.₂O₁.₂₂N₀.₅₂ and GaN(0001), with two interfaces", "formula": "Ga120Hf33H18N144O55Si8", "method": "Quenched from the melt with the learned potential PET-MAD, and partly relaxed in r²SCAN with the channel's inner planes held. The barriers use this stack's line-up, HSE06 edges for the channel, and dielectric-dependent PBE0 edges for the vibrating glass. The channel is two mirrored halves, whose backs are capped with hydrogen and face each other across a gap.", "check_against_measurements": {"summary": "Barriers for holes were compared with 18 photoemission values from three groups, mostly of simple oxides on GaN. A change of insulator within one group's values was 0.63 eV off, against 1.03 eV for predicting no change, but among the metal oxides alone it was hardly better than predicting no change. Barriers for electrons failed the same check (1.6 eV off, no better than no change), and oxynitrides, the interface's own dipole and the other properties are unchecked.", "properties": {"barrier for holes": {"bar": "missed, with an error in a change of 0.63 eV, where 0.5 was allowed and predicting no change gives 1.03", "least_change_taken_as_resolved": "0.65 eV"}}, "failed": {"barrier for electrons": "an error in a change of 1.63 eV, against a bar of 0.50 and 1.60 for predicting no change"}}, "known_limit": "Against 12 measured cases on GaN and SiC, ten of this method's conduction edges were within about 0.8 eV, as often high as low. MgO's was about 3 eV too low, and that of an oxide of Al and Ti 1.5 eV too high. So a change in the barrier for electrons between insulators was no better than predicting none.", "caveats": ["By our own rule, a cell is partly crystallised if its cations' strongest Bragg peak is over half a perfect crystal's. Glassy ones have 0.15 to 0.4 of it, and some lie between.", "The hybrid's gaps of these glasses can miss those of real films by about 2 eV either way. Silica's is 9.9 eV against a measured 8.9 (Afanas'ev and Stesmans, 2000), and MgO's barriers on GaN are 2.3 eV for holes and 0.1 for electrons, against a measured 1.2 and 2.8 (Supardan and colleagues, 2019)."], "against_photoemission": "This very pair wasn't compared. In the check's HfO₂ on GaN, the barrier for holes is 0.31 eV above the median of 2 series of measurements (whose values span 1.3 eV). Nitrogen moves the valence edge, and this design may miss by another amount.", "quench_ps": 13.8, "partly_crystallised": false, "strongest_bragg_peak_of_the_cations": 0.305, "barriers_ev": {"electrons": 1.587, "holes": -0.005}, "r2scan_gap_at_one_k_point_ev": 1.512, "largest_force_left_ev_angstrom": 0.121, "structure_from_learned_potential": {"lattice_angstrom": [[9.567, 5.524, 0.0], [-9.567, 5.524, 0.0], [0.0, 0.0, 46.809]], "sites_fractional": [["Ga", 0.9976, 0.4975, 0.5996], ["Ga", 0.171, 0.8314, 0.5975], ["Ga", 0.9988, 0.9973, 0.5996], ["Ga", 0.1651, 0.3301, 0.5995], ["Ga", 0.3265, 0.6637, 0.6022], ["Ga", 0.3319, 0.1619, 0.5992], ["Ga", 0.4974, 0.4991, 0.5997], ["Ga", 0.6648, 0.8295, 0.6005], ["Ga", 0.5018, 0.997, 0.5971], ["Ga", 0.6653, 0.3293, 0.5981], ["Ga", 0.831, 0.6605, 0.5979], ["Ga", 0.8343, 0.1684, 0.5974], ["N", 0.165, 0.6625, 0.5846], ["N", 0.3348, 0.0002, 0.5845], ["N", 0.166, 0.1639, 0.586], ["N", 0.3312, 0.4985, 0.5867], ["N", 0.4968, 0.8256, 0.5865], ["N", 0.4968, 0.3315, 0.5869], ["N", 0.6655, 0.6628, 0.586], ["N", 0.8322, 0.9971, 0.5856], ["N", 0.6671, 0.1654, 0.5844], ["N", 0.831, 0.4967, 0.5848], ["N", 0.9983, 0.8298, 0.5861], ["N", 0.0028, 0.3342, 0.5855], ["Ga", 0.1669, 0.6657, 0.5437], ["Ga", 0.3335, 0.0002, 0.5433], ["Ga", 0.1666, 0.1665, 0.544], ["Ga", 0.3329, 0.5005, 0.5446], ["Ga", 0.4991, 0.8311, 0.5444], ["Ga", 0.4995, 0.3333, 0.5442], ["Ga", 0.6664, 0.6663, 0.544], ["Ga", 0.833, 0.9992, 0.544], ["Ga", 0.6669, 0.1667, 0.5432], ["Ga", 0.8337, 0.4998, 0.5435], ["Ga", 0.9998, 0.833, 0.5439], ["Ga", 0.0009, 0.3342, 0.5438], ["N", 0.0, 0.5, 0.5303], ["N", 0.1667, 0.8333, 0.5303], ["N", 0.0, 0.0, 0.5303], ["N", 0.1667, 0.3333, 0.5303], ["N", 0.3333, 0.6667, 0.5303], ["N", 0.3333, 0.1667, 0.5303], ["N", 0.5, 0.5, 0.5303], ["N", 0.6667, 0.8333, 0.5303], ["N", 0.5, 0.0, 0.5303], ["N", 0.6667, 0.3333, 0.5303], ["N", 0.8333, 0.6667, 0.5303], ["N", 0.8333, 0.1667, 0.5303], ["Ga", 0.0, 0.5, 0.4884], ["Ga", 0.1667, 0.8333, 0.4884], ["Ga", 0.0, 0.0, 0.4884], ["Ga", 0.1667, 0.3333, 0.4884], ["Ga", 0.3333, 0.6667, 0.4884], ["Ga", 0.3333, 0.1667, 0.4884], ["Ga", 0.5, 0.5, 0.4884], ["Ga", 0.6667, 0.8333, 0.4884], ["Ga", 0.5, 0.0, 0.4884], ["Ga", 0.6667, 0.3333, 0.4884], ["Ga", 0.8333, 0.6667, 0.4884], ["Ga", 0.8333, 0.1667, 0.4884], ["N", 0.1667, 0.6667, 0.4748], ["N", 0.3333, 1.0, 0.4748], ["N", 0.1667, 0.1667, 0.4748], ["N", 0.3333, 0.5, 0.4748], ["N", 0.5, 0.8333, 0.4748], ["N", 0.5, 0.3333, 0.4748], ["N", 0.6667, 0.6667, 0.4748], ["N", 0.8333, 1.0, 0.4748], ["N", 0.6667, 0.1667, 0.4748], ["N", 0.8333, 0.5, 0.4748], ["N", 0.0, 0.8333, 0.4748], ["N", 1.0, 0.3333, 0.4748], ["Ga", 0.1667, 0.6667, 0.433], ["Ga", 0.3333, 1.0, 0.433], ["Ga", 0.1667, 0.1667, 0.433], ["Ga", 0.3333, 0.5, 0.433], ["Ga", 0.5, 0.8333, 0.433], ["Ga", 0.5, 0.3333, 0.433], ["Ga", 0.6667, 0.6667, 0.433], ["Ga", 0.8333, 1.0, 0.433], ["Ga", 0.6667, 0.1667, 0.433], ["Ga", 0.8333, 0.5, 0.433], ["Ga", 0.0, 0.8333, 0.433], ["Ga", 1.0, 0.3333, 0.433], ["N", 0.0, 0.5, 0.4193], ["N", 0.1667, 0.8333, 0.4193], ["N", 0.0, 0.0, 0.4193], ["N", 0.1667, 0.3333, 0.4193], ["N", 0.3333, 0.6667, 0.4193], ["N", 0.3333, 0.1667, 0.4193], ["N", 0.5, 0.5, 0.4193], ["N", 0.6667, 0.8333, 0.4193], ["N", 0.5, 0.0, 0.4193], ["N", 0.6667, 0.3333, 0.4193], ["N", 0.8333, 0.6667, 0.4193], ["N", 0.8333, 0.1667, 0.4193], ["Ga", 0.0, 0.5, 0.3775], ["Ga", 0.1667, 0.8333, 0.3775], ["Ga", 0.0, 0.0, 0.3775], ["Ga", 0.1667, 0.3333, 0.3775], ["Ga", 0.3333, 0.6667, 0.3775], ["Ga", 0.3333, 0.1667, 0.3775], ["Ga", 0.5, 0.5, 0.3775], ["Ga", 0.6667, 0.8333, 0.3775], ["Ga", 0.5, 0.0, 0.3775], ["Ga", 0.6667, 0.3333, 0.3775], ["Ga", 0.8333, 0.6667, 0.3775], ["Ga", 0.8333, 0.1667, 0.3775], ["N", 0.1667, 0.6667, 0.3638], ["N", 0.3333, 1.0, 0.3638], ["N", 0.1667, 0.1667, 0.3638], ["N", 0.3333, 0.5, 0.3638], ["N", 0.5, 0.8333, 0.3638], ["N", 0.5, 0.3333, 0.3638], ["N", 0.6667, 0.6667, 0.3638], ["N", 0.8333, 1.0, 0.3638], ["N", 0.6667, 0.1667, 0.3638], ["N", 0.8333, 0.5, 0.3638], ["N", 0.0, 0.8333, 0.3638], ["N", 1.0, 0.3333, 0.3638], ["H", 0.3333, 1.0, 0.342], ["H", 0.1667, 0.1667, 0.342], ["H", 0.3333, 0.5, 0.342], ["H", 0.5, 0.8333, 0.342], ["H", 0.6667, 0.6667, 0.342], ["H", 0.6667, 0.1667, 0.342], ["H", 0.8333, 0.5, 0.342], ["H", 0.0, 0.8333, 0.342], ["H", 1.0, 0.3333, 0.342], ["Ga", 0.9952, 0.4975, 0.0075], ["Ga", 0.1639, 0.8348, 0.001], ["Ga", 0.9944, 0.9977, 0.998], ["Ga", 0.1634, 0.3305, 0.0005], ["Ga", 0.3319, 0.6671, 0.0004], ["Ga", 0.3326, 0.1684, 0.0007], ["Ga", 0.4958, 0.4964, 0.9988], ["Ga", 0.6628, 0.8317, 0.0004], ["Ga", 0.4981, 0.9998, 0.0007], ["Ga", 0.6605, 0.3305, 0.9992], ["Ga", 0.8278, 0.667, 0.0004], ["Ga", 0.8286, 0.1638, 0.9998], ["N", 0.1638, 0.6665, 0.0135], ["N", 0.3318, 0.9989, 0.014], ["N", 0.1612, 0.1641, 0.0135], ["N", 0.3285, 0.4992, 0.0132], ["N", 0.4958, 0.8327, 0.0137], ["N", 0.4973, 0.3327, 0.0145], ["N", 0.6608, 0.6638, 0.0142], ["N", 0.8311, 0.9991, 0.0139], ["N", 0.6634, 0.1651, 0.014], ["N", 0.8294, 0.4999, 0.0138], ["N", 0.9967, 0.8326, 0.0132], ["N", 0.9973, 0.3314, 0.0142], ["Ga", 0.1682, 0.6684, 0.0564], ["Ga", 0.334, 0.0007, 0.0557], ["Ga", 0.1658, 0.1657, 0.0553], ["Ga", 0.3335, 0.4997, 0.0552], ["Ga", 0.5003, 0.8338, 0.0556], ["Ga", 0.4997, 0.3335, 0.0555], ["Ga", 0.6653, 0.6661, 0.0555], ["Ga", 0.8335, 0.9997, 0.0553], ["Ga", 0.6663, 0.1666, 0.0555], ["Ga", 0.8306, 0.4999, 0.0563], ["Ga", 0.9993, 0.8338, 0.0553], ["Ga", 0.9998, 0.3311, 0.0565], ["N", 0.0, 0.5, 0.0692], ["N", 0.1667, 0.8333, 0.0692], ["N", 0.0, 0.0, 0.0692], ["N", 0.1667, 0.3333, 0.0692], ["N", 0.3333, 0.6667, 0.0692], ["N", 0.3333, 0.1667, 0.0692], ["N", 0.5, 0.5, 0.0692], ["N", 0.6667, 0.8333, 0.0692], ["N", 0.5, 0.0, 0.0692], ["N", 0.6667, 0.3333, 0.0692], ["N", 0.8333, 0.6667, 0.0692], ["N", 0.8333, 0.1667, 0.0692], ["Ga", 0.0, 0.5, 0.111], ["Ga", 0.1667, 0.8333, 0.111], ["Ga", 0.0, 0.0, 0.111], ["Ga", 0.1667, 0.3333, 0.111], ["Ga", 0.3333, 0.6667, 0.111], ["Ga", 0.3333, 0.1667, 0.111], ["Ga", 0.5, 0.5, 0.111], ["Ga", 0.6667, 0.8333, 0.111], ["Ga", 0.5, 0.0, 0.111], ["Ga", 0.6667, 0.3333, 0.111], ["Ga", 0.8333, 0.6667, 0.111], ["Ga", 0.8333, 0.1667, 0.111], ["N", 0.1667, 0.6667, 0.1246], ["N", 0.3333, 1.0, 0.1246], ["N", 0.1667, 0.1667, 0.1246], ["N", 0.3333, 0.5, 0.1246], ["N", 0.5, 0.8333, 0.1246], ["N", 0.5, 0.3333, 0.1246], ["N", 0.6667, 0.6667, 0.1246], ["N", 0.8333, 1.0, 0.1246], ["N", 0.6667, 0.1667, 0.1246], ["N", 0.8333, 0.5, 0.1246], ["N", 0.0, 0.8333, 0.1246], ["N", 1.0, 0.3333, 0.1246], ["Ga", 0.1667, 0.6667, 0.1665], ["Ga", 0.3333, 1.0, 0.1665], ["Ga", 0.1667, 0.1667, 0.1665], ["Ga", 0.3333, 0.5, 0.1665], ["Ga", 0.5, 0.8333, 0.1665], ["Ga", 0.5, 0.3333, 0.1665], ["Ga", 0.6667, 0.6667, 0.1665], ["Ga", 0.8333, 1.0, 0.1665], ["Ga", 0.6667, 0.1667, 0.1665], ["Ga", 0.8333, 0.5, 0.1665], ["Ga", 0.0, 0.8333, 0.1665], ["Ga", 1.0, 0.3333, 0.1665], ["N", 0.0, 0.5, 0.1801], ["N", 0.1667, 0.8333, 0.1801], ["N", 0.0, 0.0, 0.1801], ["N", 0.1667, 0.3333, 0.1801], ["N", 0.3333, 0.6667, 0.1801], ["N", 0.3333, 0.1667, 0.1801], ["N", 0.5, 0.5, 0.1801], ["N", 0.6667, 0.8333, 0.1801], ["N", 0.5, 0.0, 0.1801], ["N", 0.6667, 0.3333, 0.1801], ["N", 0.8333, 0.6667, 0.1801], ["N", 0.8333, 0.1667, 0.1801], ["Ga", 0.0, 0.5, 0.2219], ["Ga", 0.1667, 0.8333, 0.2219], ["Ga", 0.0, 0.0, 0.2219], ["Ga", 0.1667, 0.3333, 0.2219], ["Ga", 0.3333, 0.6667, 0.2219], ["Ga", 0.3333, 0.1667, 0.2219], ["Ga", 0.5, 0.5, 0.2219], ["Ga", 0.6667, 0.8333, 0.2219], ["Ga", 0.5, 0.0, 0.2219], ["Ga", 0.6667, 0.3333, 0.2219], ["Ga", 0.8333, 0.6667, 0.2219], ["Ga", 0.8333, 0.1667, 0.2219], ["N", 0.1667, 0.6667, 0.2356], ["N", 0.3333, 1.0, 0.2356], ["N", 0.1667, 0.1667, 0.2356], ["N", 0.3333, 0.5, 0.2356], ["N", 0.5, 0.8333, 0.2356], ["N", 0.5, 0.3333, 0.2356], ["N", 0.6667, 0.6667, 0.2356], ["N", 0.8333, 1.0, 0.2356], ["N", 0.6667, 0.1667, 0.2356], ["N", 0.8333, 0.5, 0.2356], ["N", 0.0, 0.8333, 0.2356], ["N", 1.0, 0.3333, 0.2356], ["H", 0.3333, 1.0, 0.2574], ["H", 0.1667, 0.1667, 0.2574], ["H", 0.3333, 0.5, 0.2574], ["H", 0.5, 0.8333, 0.2574], ["H", 0.6667, 0.6667, 0.2574], ["H", 0.6667, 0.1667, 0.2574], ["H", 0.8333, 0.5, 0.2574], ["H", 0.0, 0.8333, 0.2574], ["H", 1.0, 0.3333, 0.2574], ["Hf", 0.5597, 0.0571, 0.7753], ["Hf", 0.4935, 0.3323, 0.7066], ["O", 0.4123, 0.1062, 0.7707], ["N", 0.9692, 0.1012, 0.6929], ["O", 0.4949, 0.5245, 0.6403], ["N", 0.988, 0.9913, 0.9568], ["O", 0.992, 0.2719, 0.9027], ["N", 0.0726, 0.6838, 0.6846], ["O", 0.1542, 0.3349, 0.9596], ["O", 0.7295, 0.8933, 0.7236], ["N", 0.6622, 0.3321, 0.9597], ["Hf", 0.332, 0.8459, 0.9377], ["O", 0.1668, 0.4479, 0.6939], ["Hf", 0.3995, 0.29, 0.773], ["N", 0.6779, 0.1047, 0.7381], ["N", 0.4773, 0.4802, 0.9589], ["Hf", 0.6721, 0.827, 0.8209], ["O", 0.8538, 0.176, 0.6364], ["O", 0.231, 0.5954, 0.7839], ["O", 0.805, 0.6649, 0.961], ["O", 0.5239, 0.6465, 0.8501], ["N", 0.3168, 0.4846, 0.8988], ["Hf", 0.163, 0.0031, 0.754], ["O", 0.4198, 0.1056, 0.8404], ["O", 0.5017, 0.9968, 0.9585], ["Hf", 0.3033, 0.118, 0.8773], ["O", 0.985, 0.2821, 0.7447], ["Hf", 0.6557, 0.499, 0.9389], ["Si", 0.6619, 0.1515, 0.7042], ["N", 0.9832, 0.6098, 0.8601], ["Si", 0.1918, 0.8247, 0.7032], ["Si", 0.14, 0.658, 0.6516], ["Hf", 0.257, 0.9084, 0.8187], ["O", 0.2826, 0.185, 0.7363], ["O", 0.6587, 0.0213, 0.6847], ["Hf", 0.0629, 0.0912, 0.8244], ["O", 0.1806, 0.9641, 0.6867], ["O", 0.1714, 0.1505, 0.9066], ["Hf", 0.1091, 0.3787, 0.7802], ["Si", 0.6517, 0.3125, 0.8865], ["N", 0.5248, 0.1716, 0.6943], ["N", 0.2796, 0.962, 0.9083], ["O", 0.5402, 0.4071, 0.7452], ["O", 0.3977, 0.8724, 0.7913], ["O", 0.9789, 0.7413, 0.9055], ["O", 0.4318, 0.767, 0.7457], ["Hf", 0.3549, 0.6416, 0.8689], ["O", 0.9979, 0.1632, 0.7906], ["O", 0.2927, 0.7257, 0.9027], ["O", 0.336, 0.3287, 0.6852], ["O", 0.2399, 0.2285, 0.8516], ["Si", 0.3889, 0.7254, 0.7796], ["N", 0.6877, 0.1823, 0.8964], ["Hf", 0.3926, 0.0256, 0.6627], ["O", 0.3203, 0.1399, 0.6406], ["Si", 0.8898, 0.9383, 0.7128], ["Hf", 0.9293, 0.7554, 0.8307], ["O", 0.5067, 0.0065, 0.6358], ["N", 0.9891, 0.5163, 0.6395], ["O", 0.1876, 0.0522, 0.7956], ["Hf", 0.9895, 0.2939, 0.7033], ["O", 0.8267, 0.6524, 0.6419], ["O", 0.6421, 0.1934, 0.8062], ["O", 0.6595, 0.833, 0.9617], ["Hf", 0.6703, 0.1758, 0.9411], ["O", 0.1802, 0.8444, 0.9608], ["O", 0.1747, 0.8445, 0.7363], ["N", 0.0729, 0.7428, 0.8053], ["O", 0.664, 0.4923, 0.6865], ["N", 0.2794, 0.634, 0.6428], ["N", 0.9677, 0.9717, 0.7447], ["N", 0.7592, 0.4626, 0.9045], ["O", 0.3553, 0.8659, 0.6943], ["O", 0.663, 0.6576, 0.9149], ["O", 0.6685, 0.9443, 0.8526], ["O", 0.6771, 0.3381, 0.6371], ["Hf", 0.1721, 0.1588, 0.6641], ["O", 0.9761, 0.173, 0.8525], ["Hf", 0.1732, 0.0174, 0.9385], ["O", 0.8605, 0.8168, 0.689], ["O", 0.9901, 0.403, 0.8065], ["Hf", 0.1565, 0.3195, 0.8771], ["Hf", 0.6587, 0.6621, 0.6643], ["O", 0.323, 0.6702, 0.9597], ["Hf", 0.9828, 0.1675, 0.9381], ["N", 0.1783, 0.8227, 0.6376], ["Hf", 0.7879, 0.8232, 0.9361], ["Hf", 0.6063, 0.5197, 0.8411], ["Hf", 0.1595, 0.79, 0.8801], ["Hf", 0.5312, 0.8378, 0.7101], ["O", 0.5043, 0.7047, 0.7954], ["N", 0.6871, 0.8263, 0.6407], ["N", 0.887, 0.9111, 0.823], ["Hf", 0.8013, 0.0969, 0.8779], ["O", 0.4993, 0.6625, 0.6896], ["O", 0.1863, 0.3179, 0.6405], ["N", 0.2739, 0.7617, 0.8458], ["O", 0.5071, 0.344, 0.8113], ["O", 0.6971, 0.9735, 0.7883], ["Si", 0.5604, 0.2429, 0.8275], ["Hf", 0.8207, 0.0156, 0.6569], ["Hf", 0.0916, 0.5866, 0.8266], ["O", 0.7798, 0.6547, 0.8647], ["O", 0.8117, 0.3013, 0.6932], ["Hf", 0.0126, 0.8229, 0.6576], ["O", 0.1908, 0.4824, 0.8498], ["N", 0.007, 0.9986, 0.641], ["Hf", 0.3268, 0.5002, 0.9414], ["N", 0.8352, 0.1782, 0.9599], ["O", 0.722, 0.6459, 0.8121], ["N", 0.6594, 0.3608, 0.8519], ["O", 0.8289, 0.9969, 0.9106], ["O", 0.4864, 0.2607, 0.8957], ["Hf", 0.8491, 0.0637, 0.7603], ["Si", 0.8691, 0.6058, 0.8861], ["Hf", 0.3204, 0.5021, 0.6649], ["O", 0.3145, 0.1484, 0.9624], ["O", 0.2747, 0.3588, 0.7854], ["N", 0.138, 0.9302, 0.8525], ["Hf", 0.8129, 0.4558, 0.6632]]}, "structure_after_r2scan": {"lattice_angstrom": [[9.567, 5.524, 0.0], [-9.567, 5.524, 0.0], [0.0, 0.0, 46.809]], "sites_fractional": [["Ga", 0.9986, 0.4984, 0.6003], ["Ga", 0.1723, 0.8319, 0.5975], ["Ga", 0.0006, 0.9987, 0.5999], ["Ga", 0.1673, 0.3312, 0.5998], ["Ga", 0.327, 0.6642, 0.6022], ["Ga", 0.3337, 0.1626, 0.5994], ["Ga", 0.4994, 0.5005, 0.5999], ["Ga", 0.6667, 0.831, 0.6013], ["Ga", 0.5028, 0.9978, 0.5974], ["Ga", 0.6666, 0.3299, 0.5982], ["Ga", 0.8321, 0.6614, 0.5984], ["Ga", 0.8358, 0.1689, 0.5974], ["N", 0.1656, 0.6625, 0.5845], ["N", 0.3365, 0.0014, 0.5845], ["N", 0.1682, 0.1653, 0.5861], ["N", 0.333, 0.4995, 0.5868], ["N", 0.4982, 0.8267, 0.5866], ["N", 0.4983, 0.3325, 0.5868], ["N", 0.667, 0.6642, 0.5861], ["N", 0.8338, 0.9982, 0.5857], ["N", 0.6686, 0.1662, 0.5845], ["N", 0.8322, 0.4976, 0.585], ["N", 0.9991, 0.8304, 0.5861], ["N", 0.0046, 0.3352, 0.5857], ["Ga", 0.1669, 0.6656, 0.5438], ["Ga", 0.3338, 0.0005, 0.5434], ["Ga", 0.1668, 0.1666, 0.5442], ["Ga", 0.3331, 0.5006, 0.5447], ["Ga", 0.4993, 0.8313, 0.5446], ["Ga", 0.4995, 0.3335, 0.5444], ["Ga", 0.6667, 0.6667, 0.5442], ["Ga", 0.8331, 0.9992, 0.5442], ["Ga", 0.667, 0.1667, 0.5433], ["Ga", 0.834, 0.5001, 0.5437], ["Ga", 0.9997, 0.833, 0.5441], ["Ga", 0.0013, 0.3345, 0.544], ["N", 0.0, 0.5, 0.5303], ["N", 0.1667, 0.8333, 0.5303], ["N", 0.0, 0.0, 0.5303], ["N", 0.1667, 0.3333, 0.5303], ["N", 0.3333, 0.6667, 0.5303], ["N", 0.3333, 0.1667, 0.5303], ["N", 0.5, 0.5, 0.5303], ["N", 0.6667, 0.8333, 0.5303], ["N", 0.5, 0.0, 0.5303], ["N", 0.6667, 0.3333, 0.5303], ["N", 0.8333, 0.6667, 0.5303], ["N", 0.8333, 0.1667, 0.5303], ["Ga", 0.0, 0.5, 0.4884], ["Ga", 0.1667, 0.8333, 0.4884], ["Ga", 0.0, 0.0, 0.4884], ["Ga", 0.1667, 0.3333, 0.4884], ["Ga", 0.3333, 0.6667, 0.4884], ["Ga", 0.3333, 0.1667, 0.4884], ["Ga", 0.5, 0.5, 0.4884], ["Ga", 0.6667, 0.8333, 0.4884], ["Ga", 0.5, 0.0, 0.4884], ["Ga", 0.6667, 0.3333, 0.4884], ["Ga", 0.8333, 0.6667, 0.4884], ["Ga", 0.8333, 0.1667, 0.4884], ["N", 0.1667, 0.6667, 0.4748], ["N", 0.3333, 1.0, 0.4748], ["N", 0.1667, 0.1667, 0.4748], ["N", 0.3333, 0.5, 0.4748], ["N", 0.5, 0.8333, 0.4748], ["N", 0.5, 0.3333, 0.4748], ["N", 0.6667, 0.6667, 0.4748], ["N", 0.8333, 1.0, 0.4748], ["N", 0.6667, 0.1667, 0.4748], ["N", 0.8333, 0.5, 0.4748], ["N", 0.0, 0.8333, 0.4748], ["N", 1.0, 0.3333, 0.4748], ["Ga", 0.1667, 0.6667, 0.433], ["Ga", 0.3333, 1.0, 0.433], ["Ga", 0.1667, 0.1667, 0.433], ["Ga", 0.3333, 0.5, 0.433], ["Ga", 0.5, 0.8333, 0.433], ["Ga", 0.5, 0.3333, 0.433], ["Ga", 0.6667, 0.6667, 0.433], ["Ga", 0.8333, 1.0, 0.433], ["Ga", 0.6667, 0.1667, 0.433], ["Ga", 0.8333, 0.5, 0.433], ["Ga", 0.0, 0.8333, 0.433], ["Ga", 1.0, 0.3333, 0.433], ["N", 0.0, 0.5, 0.4193], ["N", 0.1667, 0.8333, 0.4193], ["N", 0.0, 0.0, 0.4193], ["N", 0.1667, 0.3333, 0.4193], ["N", 0.3333, 0.6667, 0.4193], ["N", 0.3333, 0.1667, 0.4193], ["N", 0.5, 0.5, 0.4193], ["N", 0.6667, 0.8333, 0.4193], ["N", 0.5, 0.0, 0.4193], ["N", 0.6667, 0.3333, 0.4193], ["N", 0.8333, 0.6667, 0.4193], ["N", 0.8333, 0.1667, 0.4193], ["Ga", 0.0, 0.5, 0.3775], ["Ga", 0.1667, 0.8333, 0.3775], ["Ga", 0.0, 0.0, 0.3775], ["Ga", 0.1667, 0.3333, 0.3775], ["Ga", 0.3333, 0.6667, 0.3775], ["Ga", 0.3333, 0.1667, 0.3775], ["Ga", 0.5, 0.5, 0.3775], ["Ga", 0.6667, 0.8333, 0.3775], ["Ga", 0.5, 0.0, 0.3775], ["Ga", 0.6667, 0.3333, 0.3775], ["Ga", 0.8333, 0.6667, 0.3775], ["Ga", 0.8333, 0.1667, 0.3775], ["N", 0.1667, 0.6667, 0.3638], ["N", 0.3333, 1.0, 0.3638], ["N", 0.1667, 0.1667, 0.3638], ["N", 0.3333, 0.5, 0.3638], ["N", 0.5, 0.8333, 0.3638], ["N", 0.5, 0.3333, 0.3638], ["N", 0.6667, 0.6667, 0.3638], ["N", 0.8333, 1.0, 0.3638], ["N", 0.6667, 0.1667, 0.3638], ["N", 0.8333, 0.5, 0.3638], ["N", 0.0, 0.8333, 0.3638], ["N", 1.0, 0.3333, 0.3638], ["H", 0.3333, 1.0, 0.342], ["H", 0.1667, 0.1667, 0.342], ["H", 0.3333, 0.5, 0.342], ["H", 0.5, 0.8333, 0.342], ["H", 0.6667, 0.6667, 0.342], ["H", 0.6667, 0.1667, 0.342], ["H", 0.8333, 0.5, 0.342], ["H", 0.0, 0.8333, 0.342], ["H", 1.0, 0.3333, 0.342], ["Ga", 0.9973, 0.4996, 0.0066], ["Ga", 0.1678, 0.8374, 0.0001], ["Ga", 0.9982, 0.0007, 0.9975], ["Ga", 0.1677, 0.3345, 0.0003], ["Ga", 0.3351, 0.6701, 0.0002], ["Ga", 0.3341, 0.1699, 0.0005], ["Ga", 0.5001, 0.4991, 0.9981], ["Ga", 0.6657, 0.8345, 0.0], ["Ga", 0.5031, 0.0044, 0.0008], ["Ga", 0.6634, 0.3345, 0.9985], ["Ga", 0.8306, 0.6697, 0.9993], ["Ga", 0.833, 0.167, 0.9994], ["N", 0.1663, 0.6687, 0.0133], ["N", 0.3352, 0.0012, 0.014], ["N", 0.1639, 0.1673, 0.0136], ["N", 0.3327, 0.5025, 0.0132], ["N", 0.4992, 0.8359, 0.0138], ["N", 0.4994, 0.3346, 0.0142], ["N", 0.6645, 0.6671, 0.0139], ["N", 0.834, 0.0014, 0.0137], ["N", 0.6679, 0.1695, 0.0139], ["N", 0.8323, 0.5034, 0.0136], ["N", 0.0002, 0.8348, 0.0128], ["N", 0.0012, 0.3348, 0.0142], ["Ga", 0.1683, 0.6685, 0.056], ["Ga", 0.3343, 0.0009, 0.0555], ["Ga", 0.1658, 0.166, 0.055], ["Ga", 0.334, 0.5001, 0.055], ["Ga", 0.5008, 0.8342, 0.0554], ["Ga", 0.4999, 0.3338, 0.0552], ["Ga", 0.6658, 0.6664, 0.0551], ["Ga", 0.8339, 1.0, 0.055], ["Ga", 0.6669, 0.1673, 0.0552], ["Ga", 0.8309, 0.5004, 0.0558], ["Ga", 0.9996, 0.834, 0.0548], ["Ga", 0.0002, 0.3316, 0.0561], ["N", 0.0, 0.5, 0.0692], ["N", 0.1667, 0.8333, 0.0692], ["N", 0.0, 0.0, 0.0692], ["N", 0.1667, 0.3333, 0.0692], ["N", 0.3333, 0.6667, 0.0692], ["N", 0.3333, 0.1667, 0.0692], ["N", 0.5, 0.5, 0.0692], ["N", 0.6667, 0.8333, 0.0692], ["N", 0.5, 0.0, 0.0692], ["N", 0.6667, 0.3333, 0.0692], ["N", 0.8333, 0.6667, 0.0692], ["N", 0.8333, 0.1667, 0.0692], ["Ga", 0.0, 0.5, 0.111], ["Ga", 0.1667, 0.8333, 0.111], ["Ga", 0.0, 0.0, 0.111], ["Ga", 0.1667, 0.3333, 0.111], ["Ga", 0.3333, 0.6667, 0.111], ["Ga", 0.3333, 0.1667, 0.111], ["Ga", 0.5, 0.5, 0.111], ["Ga", 0.6667, 0.8333, 0.111], ["Ga", 0.5, 0.0, 0.111], ["Ga", 0.6667, 0.3333, 0.111], ["Ga", 0.8333, 0.6667, 0.111], ["Ga", 0.8333, 0.1667, 0.111], ["N", 0.1667, 0.6667, 0.1246], ["N", 0.3333, 1.0, 0.1246], ["N", 0.1667, 0.1667, 0.1246], ["N", 0.3333, 0.5, 0.1246], ["N", 0.5, 0.8333, 0.1246], ["N", 0.5, 0.3333, 0.1246], ["N", 0.6667, 0.6667, 0.1246], ["N", 0.8333, 1.0, 0.1246], ["N", 0.6667, 0.1667, 0.1246], ["N", 0.8333, 0.5, 0.1246], ["N", 0.0, 0.8333, 0.1246], ["N", 1.0, 0.3333, 0.1246], ["Ga", 0.1667, 0.6667, 0.1665], ["Ga", 0.3333, 1.0, 0.1665], ["Ga", 0.1667, 0.1667, 0.1665], ["Ga", 0.3333, 0.5, 0.1665], ["Ga", 0.5, 0.8333, 0.1665], ["Ga", 0.5, 0.3333, 0.1665], ["Ga", 0.6667, 0.6667, 0.1665], ["Ga", 0.8333, 1.0, 0.1665], ["Ga", 0.6667, 0.1667, 0.1665], ["Ga", 0.8333, 0.5, 0.1665], ["Ga", 0.0, 0.8333, 0.1665], ["Ga", 1.0, 0.3333, 0.1665], ["N", 0.0, 0.5, 0.1801], ["N", 0.1667, 0.8333, 0.1801], ["N", 0.0, 0.0, 0.1801], ["N", 0.1667, 0.3333, 0.1801], ["N", 0.3333, 0.6667, 0.1801], ["N", 0.3333, 0.1667, 0.1801], ["N", 0.5, 0.5, 0.1801], ["N", 0.6667, 0.8333, 0.1801], ["N", 0.5, 0.0, 0.1801], ["N", 0.6667, 0.3333, 0.1801], ["N", 0.8333, 0.6667, 0.1801], ["N", 0.8333, 0.1667, 0.1801], ["Ga", 0.0, 0.5, 0.2219], ["Ga", 0.1667, 0.8333, 0.2219], ["Ga", 0.0, 0.0, 0.2219], ["Ga", 0.1667, 0.3333, 0.2219], ["Ga", 0.3333, 0.6667, 0.2219], ["Ga", 0.3333, 0.1667, 0.2219], ["Ga", 0.5, 0.5, 0.2219], ["Ga", 0.6667, 0.8333, 0.2219], ["Ga", 0.5, 0.0, 0.2219], ["Ga", 0.6667, 0.3333, 0.2219], ["Ga", 0.8333, 0.6667, 0.2219], ["Ga", 0.8333, 0.1667, 0.2219], ["N", 0.1667, 0.6667, 0.2356], ["N", 0.3333, 1.0, 0.2356], ["N", 0.1667, 0.1667, 0.2356], ["N", 0.3333, 0.5, 0.2356], ["N", 0.5, 0.8333, 0.2356], ["N", 0.5, 0.3333, 0.2356], ["N", 0.6667, 0.6667, 0.2356], ["N", 0.8333, 1.0, 0.2356], ["N", 0.6667, 0.1667, 0.2356], ["N", 0.8333, 0.5, 0.2356], ["N", 0.0, 0.8333, 0.2356], ["N", 1.0, 0.3333, 0.2356], ["H", 0.3333, 1.0, 0.2574], ["H", 0.1667, 0.1667, 0.2574], ["H", 0.3333, 0.5, 0.2574], ["H", 0.5, 0.8333, 0.2574], ["H", 0.6667, 0.6667, 0.2574], ["H", 0.6667, 0.1667, 0.2574], ["H", 0.8333, 0.5, 0.2574], ["H", 0.0, 0.8333, 0.2574], ["H", 1.0, 0.3333, 0.2574], ["Hf", 0.5863, 0.0753, 0.7774], ["Hf", 0.4899, 0.3292, 0.7099], ["O", 0.4181, 0.0997, 0.7796], ["N", 0.9796, 0.1098, 0.6929], ["O", 0.5013, 0.5278, 0.6402], ["N", 0.9937, 0.9954, 0.9565], ["O", 0.0107, 0.2853, 0.9031], ["N", 0.0802, 0.6895, 0.6847], ["O", 0.1632, 0.3426, 0.9597], ["O", 0.7416, 0.9054, 0.7222], ["N", 0.6711, 0.3423, 0.9591], ["Hf", 0.3513, 0.8607, 0.9379], ["O", 0.1771, 0.4606, 0.6937], ["Hf", 0.4004, 0.2879, 0.7773], ["N", 0.6943, 0.1211, 0.7387], ["N", 0.486, 0.4881, 0.9584], ["Hf", 0.7023, 0.8498, 0.8208], ["O", 0.8562, 0.1747, 0.6363], ["O", 0.2612, 0.6153, 0.7841], ["O", 0.8074, 0.6701, 0.9601], ["O", 0.5554, 0.669, 0.85], ["N", 0.3376, 0.5018, 0.8986], ["Hf", 0.1673, 0.9987, 0.7569], ["O", 0.4518, 0.1365, 0.8423], ["O", 0.5172, 0.0093, 0.9594], ["Hf", 0.3291, 0.1438, 0.8785], ["O", 0.0023, 0.3002, 0.7426], ["Hf", 0.6611, 0.5047, 0.9362], ["Si", 0.6712, 0.1615, 0.7049], ["N", 0.0195, 0.64, 0.8592], ["Si", 0.1993, 0.8302, 0.7033], ["Si", 0.1425, 0.6597, 0.6518], ["Hf", 0.3001, 0.9436, 0.8183], ["O", 0.3012, 0.1753, 0.7381], ["O", 0.6658, 0.0316, 0.6849], ["Hf", 0.0824, 0.1294, 0.8235], ["O", 0.1892, 0.9697, 0.6862], ["O", 0.1865, 0.1593, 0.9072], ["Hf", 0.1267, 0.402, 0.7783], ["Si", 0.6834, 0.3386, 0.8867], ["N", 0.5321, 0.1786, 0.6951], ["N", 0.3122, 0.986, 0.909], ["O", 0.5412, 0.4018, 0.7481], ["O", 0.4343, 0.8861, 0.7923], ["O", 0.0163, 0.767, 0.9057], ["O", 0.4525, 0.7746, 0.7454], ["Hf", 0.3848, 0.6636, 0.8685], ["O", 0.0083, 0.1885, 0.7894], ["O", 0.3303, 0.7516, 0.9023], ["O", 0.336, 0.3288, 0.6867], ["O", 0.2559, 0.248, 0.8526], ["Si", 0.4213, 0.7403, 0.7798], ["N", 0.7084, 0.2007, 0.8961], ["Hf", 0.4013, 0.0335, 0.6635], ["O", 0.3258, 0.1429, 0.6405], ["Si", 0.9021, 0.9466, 0.7128], ["Hf", 0.9687, 0.79, 0.8316], ["O", 0.5099, 0.0102, 0.6359], ["N", 0.9896, 0.5171, 0.6402], ["O", 0.2079, 0.0937, 0.7952], ["Hf", 0.9989, 0.3052, 0.7015], ["O", 0.8296, 0.6551, 0.6418], ["O", 0.6702, 0.2183, 0.8067], ["O", 0.6636, 0.8394, 0.9613], ["Hf", 0.6828, 0.1883, 0.9407], ["O", 0.1917, 0.8484, 0.9604], ["O", 0.1845, 0.8488, 0.7365], ["N", 0.1124, 0.785, 0.8038], ["O", 0.6633, 0.493, 0.6873], ["N", 0.281, 0.6342, 0.6425], ["N", 0.9814, 0.9819, 0.7447], ["N", 0.7954, 0.4877, 0.9048], ["O", 0.3631, 0.8717, 0.6943], ["O", 0.6741, 0.6682, 0.9135], ["O", 0.6902, 0.9641, 0.8521], ["O", 0.6777, 0.3388, 0.6371], ["Hf", 0.1787, 0.1625, 0.6644], ["O", 0.9929, 0.2068, 0.8513], ["Hf", 0.1777, 0.0161, 0.9372], ["O", 0.87, 0.8225, 0.6894], ["O", 0.0168, 0.434, 0.805], ["Hf", 0.1745, 0.3433, 0.8767], ["Hf", 0.6623, 0.6619, 0.6651], ["O", 0.3313, 0.6774, 0.96], ["Hf", 0.9941, 0.1751, 0.9379], ["N", 0.1797, 0.8227, 0.6372], ["Hf", 0.7938, 0.8323, 0.9357], ["Hf", 0.6433, 0.5492, 0.8411], ["Hf", 0.1972, 0.8165, 0.8794], ["Hf", 0.5405, 0.8442, 0.7093], ["O", 0.538, 0.7178, 0.7945], ["N", 0.6932, 0.8295, 0.6412], ["N", 0.9188, 0.9414, 0.8242], ["Hf", 0.8213, 0.1167, 0.8775], ["O", 0.505, 0.6668, 0.6893], ["O", 0.1934, 0.3215, 0.6404], ["N", 0.3098, 0.788, 0.845], ["O", 0.5338, 0.3681, 0.8118], ["O", 0.7213, 0.9929, 0.7879], ["Si", 0.5911, 0.2705, 0.8282], ["Hf", 0.8246, 0.0182, 0.6577], ["Hf", 0.1268, 0.6176, 0.8252], ["O", 0.8161, 0.6816, 0.8653], ["O", 0.8186, 0.3099, 0.693], ["Hf", 0.0163, 0.8262, 0.6576], ["O", 0.216, 0.5076, 0.8498], ["N", 0.0122, 0.0016, 0.6411], ["Hf", 0.3362, 0.5095, 0.9413], ["N", 0.8456, 0.1868, 0.9597], ["O", 0.7615, 0.6772, 0.8128], ["N", 0.6926, 0.3886, 0.8522], ["O", 0.8415, 0.0082, 0.9099], ["O", 0.5202, 0.2966, 0.8972], ["Hf", 0.868, 0.0837, 0.7589], ["Si", 0.9055, 0.6309, 0.8862], ["Hf", 0.327, 0.5068, 0.665], ["O", 0.3117, 0.1464, 0.9625], ["O", 0.2841, 0.3707, 0.7866], ["N", 0.1775, 0.9577, 0.8531], ["Hf", 0.8101, 0.4563, 0.6636]]}, "definitions": "The barrier for holes is the channel's valence edge less the insulator's, and that for electrons is the insulator's conduction edge less the channel's. By our own rule, the glass's valence edge passes over one filled level for every 20 anions, which in oxides usually puts it 0.2 to 0.7 eV under the highest, and with nitrogen can put it further. Its conduction edge passes over up to as many empty levels that are spread over fewer than ten atoms.", "run_times": ["r²SCAN and HSE06 on the channel's crystal (4 atoms): 11 s on 16 vCPUs (Intel Xeon).", "melt, quench and vibrations of the glass with PET-MAD, 6 runs (107 atoms): 1,680 to 2,233 s each on 4 vCPUs (AMD EPYC).", "r²SCAN relaxation of the glass in the DFT code, 6 runs (107 atoms): 261 to 727 s each on 16 vCPUs (AMD EPYC, Intel Xeon).", "levels of the glass in the DFT code, once with HSE06 and twice with dielectric-dependent PBE0, 6 runs (107 atoms): 474 to 997 s each on 16 vCPUs (AMD EPYC, Intel Xeon).", "melt and quench of the insulator on the channel with PET-MAD, 10 runs (288 atoms): 1,169 to 2,552 s each on 16 vCPUs (AMD EPYC).", "r²SCAN relaxation of the stack in the DFT code, 10 runs (378 atoms): 394 to 1,116 s each on 16 vCPUs (AMD EPYC, Intel Xeon)."]}